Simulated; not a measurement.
{"series": "The size of Li on a site of Ni in metals", "what_changes": "the host", "about": "These values are gathered from the members' own records, and the series may have further members that aren't given here. A pair of members is compared in the methods that have both. The methods disagree on it if two put it in opposite orders, each by more than any stated margin, and it's otherwise too close to tell if one is within that margin. Signs are counted likewise. A percentage is null where the mean size is within the margin. Agreement between methods doesn't show that they're right.", "quantities": [{"quantity": "the relaxation volume, in Å³", "methods_and_checks": ["Plane-wave PAW DFT, from supercells' stresses, with each method on its own lattice. On about 4×4×4 k-points the main method (PBEsol, or RPBE in Fe, Co and Ni) missed 63 measured volumes of solutes and vacancies in elemental metals by just over 25% of their mean size on average, with every clear sign right, which narrowly fails a mark that was set beforehand. It was worst in iron and for both vacancies that were checked, whose contractions came out about twice the measured ones. No compound was checked. The series' departures from straight lines depend on the k-mesh, and are unsure."], "members": [{"member": "B2 NiAl", "PBEsol": 2.5, "r²SCAN": 2.6, "RPBE": 2.7}, {"member": "fluorite-type NiSi2", "PBEsol": 4.1, "r²SCAN": 4.6, "RPBE": 4.8}, {"member": "orthorhombic NiSi", "PBEsol": 2.4, "r²SCAN": 2.9, "RPBE": 2.9}], "agreement": {"margin": 0.7, "all methods": {"on_each_member's_sign": {"agree": 3, "disagree": 0}, "on_each_pair's_order": {"agree": 2, "disagree": 0, "too_close_to_tell": 1}}, "r²SCAN against PBEsol": {"on_each_member's_sign": {"agree": 3, "disagree": 0}, "on_each_pair's_order": {"agree": 2, "disagree": 0, "too_close_to_tell": 1}, "mean_difference": 0.367, "mean_absolute_difference_as_percent_of_the_mean_size": 12.2, "mean_absolute_difference_in_changes_between_members_as_percent_of_their_mean_size": 23.5}, "RPBE against PBEsol": {"on_each_member's_sign": {"agree": 3, "disagree": 0}, "on_each_pair's_order": {"agree": 2, "disagree": 0, "too_close_to_tell": 1}, "mean_difference": 0.467, "mean_absolute_difference_as_percent_of_the_mean_size": 15.6, "mean_absolute_difference_in_changes_between_members_as_percent_of_their_mean_size": 29.4}}}]}